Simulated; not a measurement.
{"formula": "Ge2TeSe", "space_group": "Pm", "property": "point defect", "of": {"defect": "N on Te's site"}, "method": {"name": "r²SCAN+rVV10 supercell at one k-point, searched from several starting structures in PBEsol, corrected for its size, and set against HSE06's band edges", "program": "VASP 6.6.1, with our DFT code for the band edges and the permittivity, and pydefect 0.10.1 for the correction", "known_error": "Twenty-four acceptors' levels were 0.26 eV from measured ones on average, and mostly too deep; formation energies were 0.5 eV off for Schottky and Frenkel pairs, nearly all in halides, and a like calculation of neutral oxygen vacancies was 0.8 eV off; those tests had no host whose gap r²SCAN closes."}, "notes": ["Charges from +1 to −1 were calculated, in a supercell of 48 atoms whose images lie 11.1 Å apart. There, at one mean-value k-point, away from Γ, VASP relaxed six defect structures with PBEsol, and then, with r²SCAN+rVV10, the best at each charge that the defect held. A relaxation stops, often at its first step in the second functional, once it is predicted to gain under 4 meV more in the first or 8 meV in the second, and that gain is counted. One that runs out of steps may have up to 50 meV left. The size correction (after Kumagai and Oba) uses a static permittivity of 37 to 99 by axis, from our DFT code's perturbation theory with r²SCAN. That functional gives this crystal next to no gap, so the permittivity is a rough one, from a coarse k-mesh that avoids the points of high symmetry."], "caution": "Some of these results are doubtful; see the notes after them.", "structure": {"cell": {"a": 4.276, "b": 4.045, "c": 5.91, "beta": 94.32}, "sites": [["Ge", "1a", 0, 0, 0], ["Ge", "1b", 0.4645, 0.5, 0.4688], ["Te", "1a", 0.9223, 0, 0.5162], ["Se", "1b", 0.3965, 0.5, 0.03]], "relaxed_in": "r²SCAN+rVV10", "starting_structure": "an ordered model of a disordered alloy, made by putting other elements into a structure from the Materials Project or the Crystallography Open Database and relaxing it with the learned potential PET-OMat"}, "values": {"host_band_gap_eV": 0.2, "stable_charges": [0, -1], "transition_levels": [{"charges": "0/-1", "above_valence_band_eV": 0.0, "below_conduction_band_eV": 0.2, "kind": "shallow acceptor"}], "formation_energy_with_fermi_level_at_valence_band_top_eV": {"0": 1.9, "-1": 1.9}, "formation_energy_with_fermi_level_in_mid_gap_eV": 1.8, "growth_for_these_energies": {"favours_the_defect": "most", "chemical_potentials_from_elements_at_0_K_eV": {"N": -1.03, "Te": -0.14}, "in_equilibrium_with": ["the phases into which the crystal would decompose, in its place", "elemental Ge", "N₂ gas at 1000 K and 1 bar", "solid GeSe from Alexandria"]}}, "ground_state": {"method": "r²SCAN+rVV10", "program": "our DFT code", "energy_above_hull_meV_per_atom": 58, "magnetic_order": "none"}, "notes_on_the_results": {"notes": ["Aligned by the mean electrostatic potential, HSE06's valence-band top lies 0.05 eV below r²SCAN+rVV10's, and its conduction-band bottom 0.13 eV above r²SCAN+rVV10's, whose gap is 0.03 eV with the supercell's settings. Since its bands meet or nearly do, r²SCAN+rVV10's edges needn't be the same states as HSE06's, so whatever rests on them is rough. Spin–orbit coupling is left out, and may narrow that gap by up to a few tenths of an eV. Unless it is said below, a deep level stays put while those edges move, so its depth changes by that edge's shift.", "The level (0/−1) is shallow: no deeper state of its hole was found by a search that began in PBEsol, and a hydrogen-like model with a calculated band mass of 0.11 free-electron masses binds it by under 0.01 eV.", "At a charge of −1, it has 3 Ge at 1.91 to 1.96 Å, where Te had 6 Ge at 2.81 to 3.10 Å, and lies 0.9 Å off the site, and 2 Ge atoms have moved 0.6 to 0.7 Å towards the defect's site.", "These energies put the crystal 58 meV per atom above its competing phases of other formulas, so it is taken as level with them, which narrows the chemical potentials' range or fixes them.", "N₂ is taken as no richer than at 1000 K and 1 bar, and all else is at 0 K. No growth is in equilibrium with so unstable a crystal. Its own atoms' chemical potentials are on average 0.06 eV higher than those that are used, and one element's may be several times that, which would shift the formation energies, but not the levels.", "With so narrow a gap in r²SCAN the bands are far from parabolic, so the band mass is rough, and so is a shallow level's depth. Only the nearest neighbours are listed, so longer bonds may be left out.", "The remaining notes are on the crystal's structure and ground state.", "The ground state's bands, in r²SCAN+rVV10, touch or overlap only slightly, and that functional can close a real gap."]}, "run_times": {"this_property": ["Our DFT code, r²SCAN single point, 2 runs (4 atoms): 5 s (90 k-points) and 8 s (350 k-points) on 4 vCPUs (AMD EPYC).", "Our DFT code, r²SCAN single point with band energies, 6 runs (4 atoms): from 6 s (216 k-points, bands at 20 k-points) to 15 s (216 k-points, bands at 339 k-points) on 4 vCPUs (AMD EPYC), summing to 53 s.", "Our DFT code, r²SCAN single point with band energies (4 atoms, 216 k-points, bands at 2,024 k-points): 24 s on 16 vCPUs (AMD EPYC).", "Our DFT code, HSE06 single point with band energies, 4 runs (4 atoms, 168 k-points): from 54 s (bands at 3 k-points) to 3.1 min (bands at 9 k-points) on 16 vCPUs, summing to 6.4 min.", "Our DFT code, r²SCAN DFPT permittivity and Born charges with their ground state (4 atoms, 72 k-points): 79 s on 4 vCPUs (AMD EPYC).", "Our DFT code, r²SCAN DFPT Γ-point phonons with their ground state (4 atoms, 72 k-points): 3.1 min on 4 vCPUs (AMD EPYC).", "pydefect, finite-size charge corrections, 5 runs: 2 to 3 s each on 4 vCPUs (AMD EPYC), summing to 14 s.", "Its runs, timed or not, include those on the perfect crystal, and any on an element, but not those behind its hull of competing phases."]}}